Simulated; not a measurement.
{"film": "amorphous InGaZnO₄ of low density (5.24 g/cm³)", "defect": "an oxygen vacancy", "method": "Plane-wave PAW DFT in VASP 6.6.1, with the potentials In_d, Ga_d_GW, Zn, O and H, at 450 eV, in a periodic amorphous cell of about 72 metal atoms, made self-consistent at the one k-point (¼, ¼, ¼). Each run begins with a rough one in PBEsol, which in a charged cell gives a BRMIX warning, as it starts from neutral atoms. Every run is a single point at a structure that r²SCAN relaxed in our DFT code, in a cell that a learned potential had quenched. A defect's structure is a minimum from a search about one site. It needn't be the lowest there, nor its charge the stable one. The cell has one defect for about 100 O, and a uniform background cancels any charge. Its O are matched to the perfect film's by the least movement, which also names any vacant site, and a distance from the defect is from the nearest of that site and its H. r²SCAN and LAK are meta-GGAs, and HSE06 is a screened hybrid. A shift is a core electron's binding energy, as XPS sees it, less its element's mean in the perfect cell. An initial-state shift has no hole, and is that of the depth of r²SCAN's 1s level, for the metals too. A shift with the hole comes from the cost in total energy of taking an electron from one atom's O 1s, In 3d, Ga 2p or Zn 2p shell and out of the cell, while the valence electrons relax, without spin, and the atoms and the other core electrons are held. That cost less the 1s level's depth is set against its mean over eight O, or two atoms of that metal, drawn at random from the perfect cell, and the difference is added to the initial-state shift. A defect's cell is aligned with the perfect one on the levels of the half of the atoms that lie furthest from the defect. The atoms described are any hydroxyl's O, the nearest metal to any H on metal and, where electrons are trapped, the nearby metal or pair of metals whose spheres gain most s electrons in r²SCAN. Beside an H, those must also match the metals that hold the electrons in our DFT code. If that leaves no O or no metal, the most changed one is added, which is that within 4 Å whose 1s level the defect moves most, up or down. In, Ga and Zn count as bonded to O within 2.65, 2.35 and 2.5 Å, and to H within 2.45, 2.2 and 2.25, and H to O within 1.3.", "film's_making": "The film is modelled by 8 cubic, periodic and stoichiometric cells of 168 atoms, with no surface and no hydrogen of their own. A learned potential cooled each from a melt, at 10 K/ps from 1,900 to 700 K, in a swollen box that it then released, which left it less dense, with wider voids. r²SCAN relaxed the cells to zero pressure, though a cube keeps a shear stress of about 1 GPa, and aged them: it put a vacancy (neutral, and +2) or a proton at each O, or a hydride beside each metal atom, relaxed, undid that and relaxed again, and kept any form that was over 0.04 eV lower with no O–O or metal–metal bond. A wider search can still find lower ones. A sputtered or ALD film isn't made so, and its structure may differ.", "known_errors": "An initial-state shift can have the wrong sign beside a defect: in our first 450 or so defects, r²SCAN's hole added 0.4 to 1.0 eV at a hydroxyl, and took 0.3 to 1.0 eV from a metal with trapped electrons, 0.2 ± 0.1 from a hydride's metal and 0.1 ± 0.2 from an O beside a vacancy. Beside a charged defect that was alone, with no free carriers, the shifts would be roughly 0.2 eV higher for each positive charge and lower for each negative one, which can be 100% of them, and that isn't added. The few drawn atoms leave the zero of the shifts with a hole unsure by about 0.04 eV, or 8% of a shift of 0.5 eV. In five defects' cells, a cutoff of 600 eV or four k-points moved r²SCAN's shifts by at most 0.01 eV, or 2% of their mean size. Between gases, such shifts were within about 5% of those of PySCF with all electrons, though each metal had only two or three gases. No larger cell was tried, and no second code has repeated a film.", "lab_check": "Against hydroxyls' measured O 1s shifts in eight crystalline hydroxides and oxyhydroxides, r²SCAN's were 14% (0.16 eV) off on average, mostly too small, which passes our bar of 25%. LAK's and HSE06's were 12% off. In amorphous InGaZnO₄, ZnGa₂O₄ and ZnAl₂O₄, seven separations of O 1s from a metal's line, less the same in that metal's own oxide, were 92% (0.23 eV) off in r²SCAN, which misses that bar, though the sources themselves scatter by 0.1 to 0.3 eV. The shifts of metal–metal bonds in GaSe and InSe had the right sign and were 33% too small, but are too few for a test. No shift at a vacancy or a hydride was checked.", "series": "XPS shifts: oxygen vacancies in amorphous InGaZnO₄ of low density (5.24 g/cm³)", "cell": {"name": "cell 2, site 98", "atoms_with_no_defect": "In24 Ga24 Zn24 O96", "side_Å": 13.11, "film's_density_g/cm³": 5.24}, "charge": "+2", "metals_about_the_vacant_site_in_the_perfect_film": "InGaZn", "atoms_within_4_Å_of_the_defect_or_described_below,_by_their_numbers_in_this_cell,_xyz_in_Å": "the vacant site: 0.00 0.00 0.00; In 11: 0.31 -1.67 1.94; O 160: -0.13 0.14 2.90; Zn 49: -1.78 2.34 0.19; O 93: -2.54 -0.69 1.82; Zn 55: 0.33 2.15 2.61; O 145: 1.02 -3.16 0.71; O 118: -3.25 1.27 -0.13; O 146: -1.90 -3.14 0.29; O 92: 2.22 2.23 2.04; O 111: -0.77 3.55 -0.96; O 110: -1.07 3.14 1.77; O 139: 2.16 -2.11 -2.35; O 86: 1.99 2.57 -2.10; O 143: -1.33 -2.59 -2.58; O 80: 2.21 -1.49 2.84", "about_this_form": ["The film doesn't go back once this defect is undone, so its changes include a lasting rearrangement."], "atoms": [{"line": "O 1s of atom 160", "is": "the most changed O within 4 Å", "neighbours_(and_how_many_O_each_metal_has)": "Ga at 2.00 Å (5 O), Zn at 2.03 Å (5 O), Zn at 2.08 Å (4 O), In at 2.10 Å (4 O)", "from_the_defect_Å": 2.91, "in_the_perfect_film": "Zn at 1.94 Å (4 O), Ga at 1.95 Å (5 O), Zn at 2.04 Å (4 O), In at 2.17 Å (5 O)", "moved_from_there_Å": 0.06, "initial-state_shift_in_r²SCAN_eV": 0.85, "of_which_the_change_from_the_perfect_film_eV": 0.59, "shift_with_the_hole_eV": {"r²SCAN": 0.65, "LAK": 0.63, "HSE06": 0.67}}, {"line": "Zn 2p of atom 49", "is": "the most changed metal within 4 Å", "neighbours": "O at 1.84, 1.90 and 1.96 Å; nearest metal In at 2.83 Å", "from_the_defect_Å": 2.94, "in_the_perfect_film": "O at 1.98, 1.98, 1.98 and 2.09 Å; nearest metal Zn at 3.00 Å", "moved_from_there_Å": 0.96, "initial-state_shift_in_r²SCAN_eV": 0.92, "of_which_the_change_from_the_perfect_film_eV": 0.94, "shift_with_the_hole_eV": {"r²SCAN": 0.82, "LAK": 0.76, "HSE06": 0.87}}], "other_atoms_within_4_Å": {"columns": "the atom (and its neighbours), its distance from the defect in Å, its initial-state shift in r²SCAN, and the change in that from the perfect film, in eV", "rows": ["In 11 (4 O, was 5 O) 2.58 1.02 0.59", "O 93 (Ga3) 3.20 0.48 0.24", "Zn 55 (4 O) 3.40 0.12 0.21", "O 145 (In4) 3.40 0.34 0.53", "O 118 (Ga2Zn) 3.49 0.37 0.37", "O 146 (In2Ga) 3.68 0.40 0.05", "O 92 (InZn3) 3.75 0.16 0.06", "O 111 (In2Zn2) 3.75 -0.03 0.07", "O 110 (InZn2) 3.76 0.05 0.42", "O 139 (In2GaZn) 3.83 0.34 0.13", "O 86 (Ga2Zn) 3.86 0.17 0.16", "O 143 (In2Zn) 3.89 -0.48 0.26", "O 80 (In3Zn) 3.89 -0.19 0.09"]}, "initial-state_shifts_in_r²SCAN_of_the_cell's_95_O": {"mean_change_from_the_perfect_film_of_the_12_within_4_Å_eV": 0.25, "greatest_eV": {"here": 1.34, "at_the_same_sites_in_the_perfect_film": 0.97}, "number_over_+0.8_eV": {"here": 4, "at_the_same_sites_in_the_perfect_film": 1}}, "rough_addition_to_the_shifts_beside_the_defect_if_it_were_alone,_with_no_background_or_free_carriers,_as_a_point_charge_in_the_film's_calculated_static_permittivity_eV": 0.51, "mean_seconds_for_one_hole_on_16_vCPUs,_with_the_last_two_starting_from_r²SCAN's_orbitals": {"the start in PBEsol": 251, "r²SCAN": 394, "LAK": 430, "HSE06": 2502}, "run_times": ["r²SCAN ground state, with core levels and field gradients, in VASP, 2 runs (167 to 168 atoms): 902 to 1,088 s each on 16 vCPUs (AMD EPYC).", "single points with a core hole in r²SCAN, then LAK, then HSE06, in VASP, 2 runs (167 atoms): 3,226 to 3,931 s each on 16 vCPUs (Intel Xeon).", "LAK ground state, with core levels and field gradients, in VASP (167 atoms): 604 s on 16 vCPUs (Intel Xeon).", "HSE06 ground state, with core levels and field gradients, in VASP (167 atoms): 2,948 s on 16 vCPUs (AMD EPYC)."]}